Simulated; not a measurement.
{"formula": "Cs2NaAsO4", "space_group": "P2_1/m", "property": "lattice thermal conductivity", "of": {"temperature_K": 600}, "method": {"name": "the phonons' Boltzmann equation with three-phonon, four-phonon and isotope scattering, and wave-like tunnelling between branches, on forces from r²SCAN", "program": "The DFT code, phono3py 4.13 and FourPhonon 1.3, with our own scripts for the force constants", "known_error": "In our tests near 300 K, some in PBEsol, crystals that were too anharmonic for this method or had imaginary modes came out at 0.3 to 4 times the measured value."}, "notes": ["An element's sites are numbered in the order in which the structure lists them.", "Wavevectors q are in the reciprocal axes of the conventional cell.", "The remaining notes are on the crystal's structure and ground state.", "The gap in r²SCAN is typically 20 to 30% too narrow, by our tests."], "caution": "Some of these results are doubtful; see the notes after them.", "values": {"conductivity_W_per_m_K": null}, "structure": {"cell": {"a": 6.052, "b": 6.158, "c": 8.29, "beta": 92.25}, "sites": [["Cs", "2e", 0.1639, 0.25, 0.1878], ["Cs", "2e", 0.7017, 0.25, 0.4934], ["Na", "2e", 0.6389, 0.25, 0.9775], ["As", "2e", 0.2132, 0.25, 0.7613], ["O", "2e", 0.2023, 0.25, 0.5567], ["O", "2e", 0.9526, 0.25, 0.8306], ["O", "4f", 0.3543, 0.0283, 0.8325]], "relaxed_in": "r²SCAN", "starting_structure": "a measured one from the Crystallography Open Database"}, "ground_state": {"method": "r²SCAN", "program": "dft", "energy_above_hull_meV_per_atom": 0, "magnetic_order": "none"}, "notes_on_the_results": {"notes": ["The conductivity isn't settled, since at 600 K the calculated widths of its phonons are on average 16.7% of their frequencies, counting none as over 100%, and we trust this perturbation theory only up to 8%. Without four-phonon scattering, whose calculated rates are unsure once they are so high, the mean width would be 6.6%. The fitted force constants give no imaginary phonon.", "The solution itself came to 0.55 W/(m K), as a mean over directions. That and the figures below may be far off, and count as no values. In our tests, crystals that were too anharmonic mostly came out at 0.4 to 0.9 times their measured conductivities, but CuI at 4 times. The force constants were fitted to the forces in 86 randomly displaced supercells, with Born charges found by perturbation theory with r²SCAN.", "By direction, the solution came to 0.56 W/(m K) along a, 0.57 along b and 0.53 along c.", "The heat capacity is 2.02 MJ/(m³ K). In displacements as large as classical thermal motion's, the cubic forces are 27% of the harmonic ones. The strongest bonds set that figure, which says little of a loosely held atom. Over all the modes, most of which carry little heat, the phonons' widths are on average 16.7% of their frequencies, and would be 6.6% without four-phonon scattering. Four-phonon collisions make 35% of the scattering of those that carry the heat.", "Half of the heat is carried by phonons below 30 cm⁻¹, and nine tenths below 108, in a spectrum that reaches 837 and whose widest gap runs from 425 to 772. Half is carried by free paths of over 4.4 nm, in modes that hold 0.64% of the heat capacity. Half is carried by phonons that are faster than 1.8 km/s, and half by those that live longer than 2.2 ps. These medians follow whichever modes still carry the heat, so more scattering can raise them.", "By frequency, in steps of 50 cm⁻¹ from zero, the shares of the heat are 71, 18, 3, 1, 1, 0, 1 and 3%, with 3% above 400. By branch, counted from the lowest at each wavevector, the first 6 carry 23, 27, 17, 4, 2 and 1%, and the other 42 together 25%.", "These are the 8 modes with the largest shares of the heat on this mesh of 567 wavevectors, each with its number of equivalent wavevectors, its frequency, speed and lifetime, and their joint share: branch 2 at q = (1/9, 0, 0), ×2, 13 cm⁻¹, 2.2 km/s, 16 ps, 2.9%; branch 2 at q = (0, 0, 1/7), ×2, 12 cm⁻¹, 2.1 km/s, 17 ps, 2.5%; branch 2 at q = (1/9, 1/9, 0), ×4, 21 cm⁻¹, 2.3 km/s, 7.7 ps, 2.5%; branch 3 at q = (0, 0, 1/7), ×2, 21 cm⁻¹, 3.6 km/s, 5.5 ps, 2.3%; branch 3 at q = (0, 1/9, 1/7), ×4, 30 cm⁻¹, 3.5 km/s, 3.3 ps, 2.3%; branch 1 at q = (0, 0, 1/7), ×2, 11 cm⁻¹, 1.9 km/s, 20 ps, 2.3%; branch 2 at q = (0, 1/9, 0), ×2, 12 cm⁻¹, 1.9 km/s, 18 ps, 2.3%; branch 3 at q = (1/9, 0, 0), ×2, 23 cm⁻¹, 3.6 km/s, 4.3 ps, 1.9%. The modes nearest Γ also stand for the longer waves that the mesh misses, so their shares, and those of the lowest frequencies, depend on the mesh. The four-phonon rates are sampled at random, so the lifetime and share of a mode that is scattered mostly that way can be far off.", "It would be 40% higher without four-phonon scattering, the same with one isotope of each element, and the same by relaxation times. Tunnelling between modes gives 54% of it, or 0.30 W/(m K), which is left out of the shares of the heat above. Our own correction for the longest sound waves, which phono3py's mesh samples poorly, gives 7% of the conductivity. In grains of 100 nm, whose walls scatter every phonon, it is 0.53 W/(m K), or 96% as much. That includes 0.30 W/(m K) of tunnelling, which was calculated again with the walls' scattering added to the modes' widths. Of the heat in those grains, tunnelling aside, half is carried below 33 cm⁻¹ and nine tenths below 123, and the lowest three branches carry 64%. With tunnelling, the conductivity within such a grain is 0.54 W/(m K) along a, 0.55 along b and 0.51 along c. Tunnelling isn't calculated again for the mean values without four-phonon scattering and with one isotope of each element, but is held at 0.30 W/(m K).", "By the fitted force constants, the lowest optical mode at Γ is 41 cm⁻¹, moving the atoms mostly along a, with 87% of its kinetic energy on Cs (76% on Cs1 and 11% on Cs2); and the lowest mode of the waves that double the cell, at q = (1/2, 0, 0), is 29 cm⁻¹, moving the atoms mostly along b, with 73% of its kinetic energy on Cs (62% on Cs1 and 10% on Cs2) and 21% on O (14% on O3). Under 40 cm⁻¹ the fit can be off by tens of cm⁻¹, and can hide a weak instability. A mode can be low because its atoms are heavy, so these shares needn't show which atom is held most loosely.", "At 600 K its phonons are strongly damped. Heat then also shifts their frequencies, which is left out, and can change the value by a third or more.", "A separate calculation of its harmonic spectrum, by frozen waves, found no imaginary mode at its own wavevectors."]}, "run_times": {"this_property": ["Drawing of randomly displaced supercells: 2 s on 4 vCPUs (AMD EPYC).", "r²SCAN single point, 68 runs: from 7 s (80 atoms, 2 k-points) to 19 s (80 atoms, 2×2×2 k-mesh) on 16 vCPUs (AMD EPYC), summing to 12 min.", "r²SCAN single point, 22 runs: from 13 s to 19 s (both of those: 48 atoms, 4 k-points) on 4 vCPUs (AMD EPYC), summing to 5.7 min.", "r²SCAN DFPT permittivity and Born charges with their ground state (16 atoms, 36 k-points, further k-points of its own for the field's response): 19 s on 16 vCPUs (AMD EPYC).", "phono3py and FourPhonon, phonon Boltzmann transport with three-phonon scattering and randomly sampled four-phonon processes, after a fit of force constants to given forces (16 atoms, 567 three-phonon q-points): 6.4 min on 16 vCPUs (Intel Xeon).", "Together these used 5.5 vCPU-hours."]}}